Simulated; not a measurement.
{"formula": "BaTiS3", "space_group": "P6_3/mmc", "property": "electron–phonon coupling and superconductivity", "method": {"name": "An attempt at harmonic phonons and their coupling to the electrons by linear response in r²SCAN, without spin–orbit coupling", "program": "dft", "known_error": "In our tests, several metals that have been made had an imaginary phonon in PBEsol, and of the 48 that didn't, three had one in r²SCAN."}, "notes": ["The remaining notes are on the crystal's structure and ground state.", "A real form can lie above another if it is made at high pressure or temperature. DFT can also misrank two forms, as r²SCAN puts rutile above anatase, and hcp Co above bcc."], "caution": "The crystal's structure or ground state is in some doubt; see the notes after the results.", "values": {"electron_phonon_coupling_lambda": null, "superconducting_temperature_K": null}, "structure": {"cell": {"a": 6.779, "c": 5.843}, "sites": [["Ba", "2c", "1/3", "2/3", 0.25], ["Ti", "2a", 0, 0, 0], ["S", "6h", 0.8351, 0.6702, 0.25]], "relaxed_in": "r²SCAN", "starting_structure": "a calculated one from the Materials Project"}, "ground_state": {"method": "r²SCAN", "program": "dft", "energy_above_hull_meV_per_atom": 13, "magnetic_order": "none"}, "notes_on_the_results": {"notes": ["No value is given. In r²SCAN it has an imaginary harmonic phonon, of 20.8i meV at Γ. The crystal may distort, or be held by its atoms' own motion, or the functional may be wrong. In that phonon, Ti has 62% of the atoms' mean square displacement and S 38%. That displacement is 100% along c. Of the mean square motion between Ti and its nearest neighbours (S), 36% is along the bonds and the rest across them.", "The remaining notes are on the crystal's structure and ground state.", "The crystal lies 13 meV per atom above another structure of this formula, one from Alexandria in space group Cc.", "The ground state's bands, in r²SCAN, touch or overlap only slightly, and that functional can close a real gap."]}, "run_times": {"this_property": ["r²SCAN single point, 3 runs (10 atoms): from 11 s (4×4×4 k-mesh) to 25 s (576 k-points) on 4 vCPUs (Intel Xeon), summing to 51 s.", "r²SCAN relaxation (10 atoms, 5×5×5 k-mesh, 3 steps): 16 s on 4 vCPUs (Intel Xeon).", "r²SCAN DFPT electron–phonon coupling with its ground state, Boltzmann resistivity and Eliashberg equations, stopped early after an imaginary phonon (10 atoms, 6×6×6 k-mesh, 2×2×2 q-mesh): 3.0 min on 60 vCPUs (Intel Xeon).", "Together these used 3.1 vCPU-hours."]}}